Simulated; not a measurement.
{"material": "PbTi₀.₇₅Ge₀.₂₅O₃/BaTiO₃ on BaTiO₃(001)", "family": "junctions of perovskite oxides", "design": {"substrate": "BaTiO3", "face": "001", "first": "PbTi0.75Ge0.25O3", "second": "BaTiO3"}, "junction": "PbTi₀.₇₅Ge₀.₂₅O₃/BaTiO₃ on BaTiO₃(001)", "structure": "perovskite", "substrate": "BaTiO₃", "face": "(001)", "method": {"program": "dft", "version": "0.2.0 for most permittivities and relaxations of superlattices", "settings": "PAW at 520 eV. Each layer is relaxed in r²SCAN as a strained bulk crystal. Its band edges are those of a dielectric-dependent hybrid, which is PBE0 with its share of exact exchange set once to the inverse of the layer's electronic permittivity in r²SCAN. r²SCAN adds the shifts from a finer k-mesh and from spin–orbit coupling. The potentials at the atoms of an r²SCAN superlattice line up the two layers, whose middles are held while the interfaces relax, and the barriers are the mean of its two interfaces'."}, "check_against_measurements": {"summary": "The barrier for holes was compared with five measured junctions (Schafranek et al., 2011; Treske et al., 2015; Baniecki et al., 2017; Kim et al., 2019; Hoffmann et al., 2026), which are too few for a verdict. Two of the five are photoemission values that their authors think 0.3 and 0.4 eV too small, and two more junctions were left out since laboratories disagree. Its mean error was 0.58 eV in a value, more than the measured values' mean size of 0.34 eV, and 0.43 eV in a change between two junctions, which beats predicting no change (0.73 eV) only through one of the five. Two barriers calculated as 1.1 eV were measured as 0.16 and 0.30 eV, and one calculated as −0.54 eV as 0.15 eV. HSE06, which hadn't been chosen beforehand, did better on the same five, with 0.37 eV in a value and 0.16 eV in a change. The barrier for electrons did worse than predicting no change, with a mean error of 1.2 eV on six junctions, whose values were derived from valence offsets and gaps, or from tunnelling fits that their authors call underestimates (Kim et al., 2017 and 2019; Cho et al., 2021). Alloys and the gaps are unchecked.", "properties": {"barrier for holes": {"bar": "missed, with too few cases, an error in a change of 0.43 eV, against a bar of 0.35 and 0.73 for predicting no change, and an error in a value of 0.58 eV, against a bar of 0.17", "least_change_taken_as_resolved": "0.75 eV"}}, "failed": {"barrier for electrons": "an error in a change of 0.83 eV, against a bar of 0.13 and 0.27 for predicting no change"}}, "warnings": "An alloy is one small ordered cell, the interfaces are undoped, and the atoms don't vibrate. Whether a layer could be grown, or would relax its strain, separate or take another structure, is untested. Each bulk layer keeps a centre of inversion, so a ferroelectric is calculated unpolarised. The superlattice's free planes can polarise. In five junctions with a titanate, barring their moves in the plane changed the r²SCAN line-up by up to 0.05 eV. Relaxed in the DFT code's r²SCAN, eleven alloys' lattice constants lay from 0.1% below to 0.8% above the interpolated ones, so an alloy's strains can be out by that much. Two B cations in equal amounts are in rock-salt order, whose gap may be far from a random alloy's. The layers share an AO plane at one interface and a BO₂ plane at the other, and the barriers are the mean of the two. Those planes leave no charge even where the cations' valences differ, so any electron gas is left out.", "definitions": "The barrier for electrons is the second layer's conduction edge less the first's, and that for holes is the first's valence edge less the second's. Of the four methods, the last is the result, and the only one that the check against measurements speaks of. The substrate only sets the lattice in the plane. Strain is positive under tension, against a lattice that in an alloy is interpolated linearly between calculated ones.", "barriers_from_the_first_layer_into_the_second_eV": {"r²SCAN": {"electrons": -0.149, "holes": 0.628}, "HSE06": {"electrons": -0.207, "holes": 0.917}, "dielectric-dependent hybrid": {"electrons": -0.121, "holes": 0.93}, "that hybrid with spin–orbit coupling": {"electrons": -0.103, "holes": 0.917}}, "calculated_alignment": "staggered (type II)", "layers": [{"material": "PbTi₀.₇₅Ge₀.₂₅O₃", "is_an_ordered_model_of_an_alloy": true, "strains_along_the_cell_vectors_in_the_plane_percent": [2.13, 2.13], "principal_strains_in_the_plane_percent": [2.13, 2.13], "strain_along_the_growth_percent": -1.76, "mean_bonds_A": {"Ti–O": 1.986, "Ge–O": 1.937}, "mean_B_O_B_angles_degrees": {"in the plane": 175.9, "across the plane": 174.5}, "electronic_permittivity_r2scan": 7.14, "share_of_exact_exchange": 0.14, "orbitals_of_the_edges_r2scan": {"valence": {"O 2p": 0.727, "Pb 6s": 0.269}, "conduction": {"Ti 3d": 0.999}}, "gap_eV": {"r²SCAN": 1.694, "HSE06": 2.511, "dielectric-dependent hybrid": 2.393, "that hybrid with spin–orbit coupling": 2.373}, "structure_before_relaxing_A": {"symbols": ["O", "O", "O", "O", "O", "O", "O", "O", "O", "O", "O", "O", "Ti", "Ti", "Ti", "Ge", "Pb", "Pb", "Pb", "Pb"], "cell": [[5.649, 0.0, 0.0], [0.0, 5.649, 0.0], [0.0, 0.0, 7.723552]], "positions": [[1.271025, 1.553475, -0.193089], [4.095525, 1.271025, 0.193089], [1.553475, 4.377975, -0.193089], [4.377975, 4.095525, 0.193089], [0.282449, 0.0, 1.930888], [2.542051, 2.8245, 1.930888], [1.271025, 1.553475, 4.054865], [4.095525, 1.271025, 3.668687], [1.553475, 4.377975, 4.054865], [4.377975, 4.095525, 3.668687], [-0.282449, 0.0, 5.792664], [3.106949, 2.8245, 5.792664], [0.0, 0.0, 0.0], [2.8245, 2.8245, 0.0], [0.0, 0.0, 3.861776], [2.8245, 2.8245, 3.861776], [2.8245, 0.0, 1.930888], [0.0, 2.8245, 1.930888], [2.8245, 0.0, 5.792664], [0.0, 2.8245, 5.792664]]}, "structure_after_relaxing_A": {"symbols": ["O", "O", "O", "O", "O", "O", "O", "O", "O", "O", "O", "O", "Ti", "Ti", "Ti", "Ge", "Pb", "Pb", "Pb", "Pb"], "cell": [[5.649, 0.0, 0.0], [0.0, 5.649, 0.0], [0.000481, -2.1e-05, 7.684102]], "positions": [[1.414132, 1.413619, 7.6153], [4.235526, 1.413815, 0.069147], [1.413955, 4.235164, 7.614955], [4.235349, 4.23536, 0.068802], [0.088875, -0.000252, 1.932119], [2.728723, 2.824732, 1.964863], [1.436353, 1.435717, 3.915914], [4.212931, 1.435591, 3.767822], [1.43655, 4.213388, 3.91628], [4.213129, 4.213262, 3.768189], [5.560606, 0.00023, 5.751984], [2.920758, 2.824246, 5.71924], [-0.0, 0.0, -0.0], [2.8245, 2.8245, -0.0], [0.000241, -1.1e-05, 3.842051], [2.824741, 2.824489, 3.842051], [2.84012, 0.000124, 1.937769], [-0.011689, 2.824503, 1.937024], [2.809362, -0.000145, 5.746334], [0.012171, 2.824476, 5.747079]]}}, {"material": "BaTiO₃", "is_an_ordered_model_of_an_alloy": false, "strains_along_the_cell_vectors_in_the_plane_percent": [0.0, 0.0], "principal_strains_in_the_plane_percent": [0.0, 0.0], "strain_along_the_growth_percent": -0.01, "mean_bonds_A": {"Ti–O": 1.997}, "mean_B_O_B_angles_degrees": {"in the plane": 180.0, "across the plane": 180.0}, "electronic_permittivity_r2scan": 6.04, "share_of_exact_exchange": 0.165, "orbitals_of_the_edges_r2scan": {"valence": {"O 2p": 1.0}, "conduction": {"Ti 3d": 1.0}}, "gap_eV": {"r²SCAN": 2.173, "HSE06": 3.222, "dielectric-dependent hybrid": 3.203, "that hybrid with spin–orbit coupling": 3.187}, "structure_before_relaxing_A": {"symbols": ["O", "O", "O", "O", "O", "O", "O", "O", "O", "O", "O", "O", "Ti", "Ti", "Ti", "Ti", "Ba", "Ba", "Ba", "Ba"], "cell": [[5.649, 0.0, 0.0], [0.0, 5.649, 0.0], [0.0, 0.0, 7.988]], "positions": [[1.271025, 1.553475, -0.199722], [4.095525, 1.271025, 0.199722], [1.553475, 4.377975, -0.199722], [4.377975, 4.095525, 0.199722], [0.282418, 0.0, 1.997], [2.542082, 2.8245, 1.997], [1.271025, 1.553475, 4.193722], [4.095525, 1.271025, 3.794278], [1.553475, 4.377975, 4.193722], [4.377975, 4.095525, 3.794278], [-0.282418, 0.0, 5.991], [3.106918, 2.8245, 5.991], [0.0, 0.0, 0.0], [2.8245, 2.8245, 0.0], [0.0, 0.0, 3.994], [2.8245, 2.8245, 3.994], [2.8245, 0.0, 1.997], [0.0, 2.8245, 1.997], [2.8245, 0.0, 5.991], [0.0, 2.8245, 5.991]]}, "structure_after_relaxing_A": {"symbols": ["O", "O", "O", "O", "O", "O", "O", "O", "O", "O", "O", "O", "Ti", "Ti", "Ti", "Ti", "Ba", "Ba", "Ba", "Ba"], "cell": [[5.649, 0.0, 0.0], [0.0, 5.649, 0.0], [0.0, 0.0, 7.987592]], "positions": [[1.412402, 1.412211, 7.987475], [4.236902, 1.412289, 0.000116], [1.412098, 4.236711, 7.987475], [4.236598, 4.236789, 0.000116], [0.000198, -4.3e-05, 1.996898], [2.824302, 2.824457, 1.996898], [1.412402, 1.412211, 3.993912], [4.236902, 1.412289, 3.99368], [1.412098, 4.236711, 3.993912], [4.236598, 4.236789, 3.99368], [5.648802, 4.3e-05, 5.990694], [2.824698, 2.824543, 5.990694], [0.0, 0.0, -0.0], [2.8245, 2.8245, -0.0], [-0.0, 0.0, 3.993796], [2.8245, 2.8245, 3.993796], [2.824537, -9e-06, 1.996898], [-3.7e-05, 2.824491, 1.996898], [2.824463, 9e-06, 5.990694], [3.7e-05, 2.824509, 5.990694]]}}], "superlattice": {"thicknesses_A": {"BaTiO₃": 22.0, "PbTi₀.₇₅Ge₀.₂₅O₃": 25.0}, "atoms_held": [1, 3, 6, 8, 11, 14, 17, 20, 23, 26, 29, 31, 34, 36, 39, 42, 45, 48, 51, 53, 56, 59, 63, 66, 70, 73, 76, 79, 82, 85, 89, 92, 95, 98, 102, 105, 108, 111, 115, 118], "structure_before_relaxing_A": {"symbols": ["O", "O", "O", "O", "O", "O", "O", "O", "O", "O", "O", "O", "O", "O", "O", "O", "O", "O", "O", "O", "O", "O", "O", "O", "O", "O", "O", "O", "O", "O", "O", "O", "O", "Ti", "Ti", "Ti", "Ti", "Ti", "Ti", "Ti", "Ti", "Ti", "Ti", "Ti", "Ba", "Ba", "Ba", "Ba", "Ba", "Ba", "Ba", "Ba", "Ba", "Ba", "Ba", "O", "O", "O", "O", "O", "O", "O", "O", "O", "O", "O", "O", "O", "O", "O", "O", "O", "O", "O", "O", "O", "O", "O", "O", "O", "O", "O", "O", "O", "O", "O", "O", "O", "O", "O", "O", "O", "O", "O", "Ti", "Ti", "Ti", "Ti", "Ti", "Ti", "Ti", "Ti", "Ti", "Ti", "Ge", "Ge", "Ge", "Pb", "Pb", "Pb", "Pb", "Pb", "Pb", "Pb", "Pb", "Pb", "Pb", "Pb", "Pb", "Pb"], "cell": [[5.649, 0.0, 0.0], [0.0, 5.649, 0.0], [0.001563, -6.8e-05, 46.93921]], "positions": [[1.413965, 1.412143, 46.939093], [1.412402, 1.412211, 7.987475], [1.412402, 1.412211, 15.975067], [4.236902, 1.412289, 7.987708], [4.236902, 1.412289, 15.9753], [1.413661, 4.236643, 46.939093], [1.412098, 4.236711, 7.987475], [1.412098, 4.236711, 15.975067], [4.236598, 4.236789, 7.987708], [4.236598, 4.236789, 15.9753], [0.000198, 5.648957, 1.996898], [5.649198, 5.648957, 9.98449], [5.649198, 5.648957, 17.972082], [2.824302, 2.824457, 1.996898], [2.824302, 2.824457, 9.98449], [2.824302, 2.824457, 17.972082], [1.412402, 1.412211, 3.993912], [1.412402, 1.412211, 11.981504], [1.412402, 1.412211, 19.969096], [4.236902, 1.412289, 3.99368], [4.236902, 1.412289, 11.981272], [4.236902, 1.412289, 19.968864], [1.412098, 4.236711, 3.993912], [1.412098, 4.236711, 11.981504], [1.412098, 4.236711, 19.969096], [4.236598, 4.236789, 3.99368], [4.236598, 4.236789, 11.981272], [4.236598, 4.236789, 19.968864], [5.648802, 4.3e-05, 5.990694], [5.648802, 4.3e-05, 13.978286], [2.824698, 2.824543, 5.990694], [2.824698, 2.824543, 13.978286], [2.824698, 2.824543, 21.965878], [-0.0, -0.0, 0.0], [5.649, -0.0, 7.987592], [5.649, -0.0, 15.975184], [2.8245, 2.8245, 7.987592], [2.8245, 2.8245, 15.975184], [5.649, -0.0, 3.993796], [5.649, -0.0, 11.981388], [5.649, -0.0, 19.96898], [2.8245, 2.8245, 3.993796], [2.8245, 2.8245, 11.981388], [2.8245, 2.8245, 19.96898], [2.824537, 5.648991, 1.996898], [2.824537, -9e-06, 9.98449], [2.824537, -9e-06, 17.972082], [5.648963, 2.824491, 1.996898], [5.648963, 2.824491, 9.98449], [5.648963, 2.824491, 17.972082], [2.824463, 9e-06, 5.990694], [2.824463, 9e-06, 13.978286], [5.649037, 2.824509, 5.990694], [5.649037, 2.824509, 13.978286], [5.649037, 2.824509, 21.965878], [1.413771, 1.413635, 23.818101], [1.414252, 1.413614, 31.502203], [1.414733, 1.413593, 39.186305], [4.235646, 1.41381, 23.95605], [4.236127, 1.413789, 31.640152], [4.236608, 1.413768, 39.324254], [4.235526, 1.413815, 0.069147], [1.413594, 4.23518, 23.817756], [1.414075, 4.235159, 31.501858], [1.414556, 4.235138, 39.18596], [4.235469, 4.235355, 23.955705], [4.23595, 4.235334, 31.639807], [4.236431, 4.235313, 39.323909], [4.235349, 4.23536, 0.068802], [0.088995, 5.648743, 25.819022], [0.089476, 5.648722, 33.503124], [0.089957, 5.648701, 41.187226], [2.728843, 2.824727, 25.851766], [2.729324, 2.824706, 33.535868], [2.729805, 2.824685, 41.21997], [1.436473, 1.435712, 27.802817], [1.436954, 1.435691, 35.486919], [1.437435, 1.43567, 43.171021], [4.213051, 1.435586, 27.654725], [4.213532, 1.435565, 35.338827], [4.214013, 1.435544, 43.022929], [1.43667, 4.213383, 27.803183], [1.437151, 4.213362, 35.487285], [1.437632, 4.213341, 43.171387], [4.213249, 4.213257, 27.655092], [4.21373, 4.213236, 35.339194], [4.214211, 4.213215, 43.023296], [5.560245, 0.000246, 21.954785], [5.560726, 0.000225, 29.638887], [5.561207, 0.000204, 37.322989], [5.561688, 0.000183, 45.007091], [2.920878, 2.824241, 29.606143], [2.921359, 2.82422, 37.290245], [2.92184, 2.824199, 44.974347], [5.64912, -5e-06, 23.886903], [5.649601, -2.6e-05, 31.571005], [5.650082, -4.7e-05, 39.255107], [2.82462, 2.824495, 23.886903], [2.825101, 2.824474, 31.571005], [2.825582, 2.824453, 39.255107], [2.8245, 2.8245, -0.0], [5.649361, -1.6e-05, 27.728954], [5.649842, -3.7e-05, 35.413056], [5.650323, -5.8e-05, 43.097158], [2.824861, 2.824484, 27.728954], [2.825342, 2.824463, 35.413056], [2.825823, 2.824442, 43.097158], [2.84024, 0.000119, 25.824672], [2.840721, 9.8e-05, 33.508774], [2.841202, 7.7e-05, 41.192876], [5.637431, 2.824498, 25.823927], [5.637912, 2.824477, 33.508029], [5.638393, 2.824456, 41.192131], [2.809001, 5.648871, 21.949135], [2.809482, 5.64885, 29.633237], [2.809963, 5.648829, 37.317339], [2.810444, 5.648808, 45.001441], [0.012291, 2.824471, 29.633982], [0.012772, 2.82445, 37.318084], [0.013253, 2.824429, 45.002186]]}, "structure_after_relaxing_A": {"symbols": ["O", "O", "O", "O", "O", "O", "O", "O", "O", "O", "O", "O", "O", "O", "O", "O", "O", "O", "O", "O", "O", "O", "O", "O", "O", "O", "O", "O", "O", "O", "O", "O", "O", "Ti", "Ti", "Ti", "Ti", "Ti", "Ti", "Ti", "Ti", "Ti", "Ti", "Ti", "Ba", "Ba", "Ba", "Ba", "Ba", "Ba", "Ba", "Ba", "Ba", "Ba", "Ba", "O", "O", "O", "O", "O", "O", "O", "O", "O", "O", "O", "O", "O", "O", "O", "O", "O", "O", "O", "O", "O", "O", "O", "O", "O", "O", "O", "O", "O", "O", "O", "O", "O", "O", "O", "O", "O", "O", "O", "Ti", "Ti", "Ti", "Ti", "Ti", "Ti", "Ti", "Ti", "Ti", "Ti", "Ge", "Ge", "Ge", "Pb", "Pb", "Pb", "Pb", "Pb", "Pb", "Pb", "Pb", "Pb", "Pb", "Pb", "Pb", "Pb"], "cell": [[5.649, 0.0, 0.0], [0.0, 5.649, 0.0], [0.001563, -6.8e-05, 46.93921]], "positions": [[1.33732, 1.407948, 0.022412], [1.412402, 1.412211, 7.987475], [1.358097, 1.390672, 15.974051], [4.236902, 1.412289, 7.987708], [4.185111, 1.432541, 15.973079], [1.337016, 4.240974, 0.022412], [1.412098, 4.236711, 7.987475], [1.357793, 4.25825, 15.974051], [4.236598, 4.236789, 7.987708], [4.184807, 4.216537, 15.973079], [5.619765, 5.648957, 2.013728], [5.649198, 5.648957, 9.98449], [5.618966, 5.648957, 17.968244], [2.799206, 2.824457, 2.003926], [2.824302, 2.824457, 9.98449], [2.798283, 2.824457, 17.961017], [1.359636, 1.389736, 4.003194], [1.412402, 1.412211, 11.981504], [1.355513, 1.395956, 19.946612], [4.183333, 1.434553, 4.003415], [4.236902, 1.412289, 11.981272], [4.172024, 1.429307, 19.965371], [1.359332, 4.259186, 4.003194], [1.412098, 4.236711, 11.981504], [1.355209, 4.252966, 19.946613], [4.183029, 4.214525, 4.003415], [4.236598, 4.236789, 11.981272], [4.17172, 4.219771, 19.965371], [5.634307, 4.3e-05, 6.000609], [5.648802, 4.3e-05, 13.978286], [2.809972, 2.824543, 6.000776], [2.824698, 2.824543, 13.978286], [2.80185, 2.824543, 21.933302], [0.138008, 0.0, 0.033761], [5.649, 0.0, 7.987592], [0.104741, 0.0, 15.968872], [2.8245, 2.8245, 7.987592], [2.929382, 2.8245, 15.979357], [0.110344, 0.0, 4.005526], [5.649, 0.0, 11.981388], [0.142416, 0.0, 19.941969], [2.934143, 2.8245, 3.997973], [2.8245, 2.8245, 11.981388], [2.929581, 2.8245, 19.967638], [2.866934, 5.648991, 2.00406], [2.824537, -9e-06, 9.98449], [2.869061, -9e-06, 17.971734], [0.038793, 2.824491, 2.011972], [5.648963, 2.824491, 9.98449], [0.03371, 2.824491, 17.958329], [2.8433, 9e-06, 6.006594], [2.824463, 9e-06, 13.978286], [0.018266, 2.824509, 6.00718], [5.649037, 2.824509, 13.978286], [0.057152, 2.824509, 21.925391], [1.341434, 1.416065, 23.892733], [1.414252, 1.413614, 31.502203], [1.333109, 1.419652, 39.208915], [4.154355, 1.417529, 23.886965], [4.236127, 1.413789, 31.640152], [4.16393, 1.417891, 39.29551], [4.167253, 1.429096, 0.019298], [1.341257, 4.23275, 23.892388], [1.414075, 4.235159, 31.501858], [1.332932, 4.229079, 39.20857], [4.154178, 4.231636, 23.88662], [4.23595, 4.235334, 31.639807], [4.163753, 4.23119, 39.295165], [4.167076, 4.220079, 0.018953], [5.554687, 5.648743, 25.820804], [0.089476, 5.648722, 33.503124], [5.56021, 5.648701, 41.196156], [2.679171, 2.824727, 25.880598], [2.729324, 2.824706, 33.535868], [2.671474, 2.824685, 41.235959], [1.361164, 1.437252, 27.76956], [1.436954, 1.435691, 35.486919], [1.351475, 1.440314, 43.114194], [4.128825, 1.413733, 27.713999], [4.213532, 1.435565, 35.338827], [4.111621, 1.413943, 43.09423], [1.361361, 4.211843, 27.769926], [1.437151, 4.213362, 35.487285], [1.351672, 4.208697, 43.11456], [4.129023, 4.23511, 27.714366], [4.21373, 4.213236, 35.339194], [4.111819, 4.234815, 43.094597], [5.523666, 0.000246, 21.923321], [5.51998, 0.000225, 29.640227], [5.561207, 0.000204, 37.322989], [5.53183, 0.000183, 45.023089], [2.795673, 2.824241, 29.604004], [2.921359, 2.82422, 37.290245], [2.698329, 2.824199, 44.968796], [0.179252, -5e-06, 23.882302], [5.649601, -2.6e-05, 31.571005], [0.131694, -4.7e-05, 39.253072], [2.945766, 2.824495, 23.892667], [2.825101, 2.824474, 31.571005], [2.963494, 2.824453, 39.253427], [2.956148, 2.8245, 0.007959], [0.158802, -1.6e-05, 27.736204], [5.649842, -3.7e-05, 35.413056], [0.17491, -5.8e-05, 43.111529], [2.934599, 2.824484, 27.734722], [2.825342, 2.824463, 35.413056], [2.920361, 2.824442, 43.100855], [3.105796, 0.000119, 25.854225], [2.840721, 9.8e-05, 33.508774], [3.101429, 7.7e-05, 41.23352], [0.219329, 2.824498, 25.844546], [5.637912, 2.824477, 33.508029], [0.214128, 2.824456, 41.178662], [3.075464, 5.648871, 21.941431], [3.019649, 5.64885, 29.603639], [2.809963, 5.648829, 37.317339], [3.098393, 5.648808, 44.968962], [0.16098, 2.824471, 29.681076], [0.012772, 2.82445, 37.318084], [0.21991, 2.824429, 45.032745]]}}, "run_times": ["r²SCAN relaxation of a strained layer in the DFT code, 4 runs (20 atoms): 22 to 61 s each on 16 vCPUs (AMD EPYC, Intel Xeon).", "r²SCAN bands and permittivity of a strained layer in the DFT code, 2 runs (20 atoms): 106 to 273 s each on 16 vCPUs (Intel Xeon).", "r²SCAN, HSE06, dielectric-dependent hybrid and spin–orbit levels of a strained layer in the DFT code, 2 runs (20 atoms): 122 to 330 s each on 16 vCPUs (AMD EPYC, Intel Xeon).", "r²SCAN relaxation of the superlattice (120 atoms): 564 s on 16 vCPUs (Intel Xeon).", "r²SCAN relaxation of the superlattice (120 atoms): 123 s on 16 vCPUs (AMD EPYC)."]}